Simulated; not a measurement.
{"film": "amorphous In–Ga–Sn–Zn oxide (In:Ga:Sn:Zn = 2:1:1:2)", "defect": "one H in an oxygen vacancy", "series": "Single H atoms in oxygen vacancies in amorphous In–Ga–Sn–Zn oxide (In:Ga:Sn:Zn = 2:1:1:2), from site to site", "method": "Plane-wave PAW DFT in our DFT code, at the one k-point (¼, ¼, ¼) and at the film's own fixed lattice. r²SCAN found the structures, with the middle of a smooth cutoff at 330 eV in the searches and then at 540 eV. HSE06, DD-PBE0 and HISS are single points at those structures, at 510 eV. DD-PBE0 has 1/ε∞ = 0.259 of exact exchange, by the film's calculated ε∞, and HISS is a double range-separated hybrid. An even number of electrons was relaxed without spin, and then tested for a lower magnetic state in r²SCAN, but in the hybrids only at saddles with a narrow gap. \"HSE06, relaxed\" is no single point, but has each structure converged again in HSE06. At each charge DFT relaxed starting structures about the site, and for a full shell that stayed there a learned potential proposed more. The lowest form at the site was taken, which needn't be the lowest in the cell. Where hops were searched, it then settled, step by step, into any lower minimum that it reaches with its electrons kept, either over less than 0.2 eV or, if that minimum is no hop away, by a way no higher than its lowest hop. Values are for the settled form unless they say otherwise. Only forms with the H on metal were searched, and a hydroxyl beside trapped electrons may lie lower, as one did by 1.1 eV in r²SCAN in a cell of amorphous SnO₂. Further electrons count as the defect's if a metal within 4.2 Å of the H has a good share of them, so their trap may be a new bond beside it. Some starts at −1 moved metals, an O or the H by 1 to 3 Å to make room for one, and how fast such a form arises is unknown. The learned potential followed up only the first round of those starts, and only where that gave a new or lower form. A formation energy has the Fermi level at the conduction edge, counts O from ½O₂ and H from ½H₂ at rest, and has Kumagai and Oba's correction for a charge's images. A level (q/q′) is the Fermi level at which those charges tie. Levels are counted from the same method's conduction edge in the perfect cell, with its atoms at rest, so a negative one is in the gap and a positive one in the band. That edge is at Γ, from a 2×2×2 mesh. Electrons that spread over more than a quarter of the atoms are the band's, and give no value. Atoms' shares and charges, lengths and harmonic wavenumbers are r²SCAN's. A free energy adds the ideal gas and three modes for each atom that comes or goes, and no other change in the film's vibrations or edges. To see whether the glass itself had relaxed, each full shell's form was undone, with any missing O put back in the best of up to 25 holes. A form one hop away wasn't, and may include such a gain. It's the end of one of the lowest few hops, and others may end lower. A metal counts as bonded to O and to H within 2.65 and 2.45 Å for In, 2.35 and 2.2 Å for Ga, 2.6 and 2.35 Å for Sn and 2.5 and 2.25 Å for Zn. A bond to O is broken or made if it passes that by 0.15 Å on both sides. Coordinates are in Å from the O, the vacant site, the H or the middle of two H.", "film's_making": "The film is modelled by 6 cubic and periodic cells of 145 atoms, with no surface and no hydrogen of their own. They're fully oxidised (In at +3, Ga at +3, Sn at +4, Zn at +2), so no cation dopes them, and they have no carriers. A learned potential cooled each from a melt, at 30 K/ps from 1,900 to 700 K, at no pressure. Its cations began mixed at random, and cells so small can't show whether they would separate. 1 more of this film's cells was dropped for beginning to crystallise. r²SCAN relaxed the cells to zero pressure, though a cube keeps a shear stress, mostly of 1 to 2 GPa, and aged them: it put a vacancy (neutral, and +2) or a proton at each O, or a hydride beside each metal atom, relaxed, undid that and relaxed again, and kept forms that were over 0.04 eV lower with no O–O or metal–metal bond. A wider search can still find lower ones. A sputtered or ALD film isn't made so, and its structure may differ.", "known_errors": "A random sample of defects was repeated, across some tens of amorphous oxides of In or Sn with various other cations. At the same structures, 34 r²SCAN levels differed in VASP by 0.03 eV, and 70 formation energies by 0.05 (root mean squares; 2 and 4% of the gap). From each method's conduction edge, 136 levels lay on average 0.53 eV higher in r²SCAN than in the RPA with G₀W₀'s edge, and 0.38 higher in HSE06 (20 and 14% of G₀W₀'s gap). DD-PBE0's and HISS's differed from the RPA's by 2 and 4% of it (root mean squares), though their gaps are 19 and 23% wider. None of those was a one-electron level, or that of a hydroxyl's own search. The following tests are of the same methods in amorphous In–Ga–Zn oxides, and not in this film. At 34 sites r²SCAN's search was repeated with twice the effort and another seed. Of their 60 forms, 49 kept their energy within 0.05 eV. Seven came out lower, by up to 0.4 eV (about 30% of r²SCAN's gap), and four higher, by up to 0.75. Forms in five compositions were relaxed again in cells eight times as large, in r²SCAN at the lower cutoff and with no new search. Some bare vacancies then gave their electrons to the band, and fell by 0.4 to 1.5 eV (30% of r²SCAN's gap or more), so the small cell can hold forms that a film wouldn't. They were all three neutral ones whose filled level lay within 0.3 eV of the conduction edge, three of 13 from there to 0.7, and seven of nine at +1 within 0.6, but none of 13 deeper forms. With electrons kept at the defect, 39 levels moved by 0.05 eV (root mean square; 4% of that gap), and 81 formation energies by 0.06, but 20 others, in which more than five atoms move over 0.5 Å, by 0.18 (15%). Those tests were made before starts that rearrange the film were added at −1. With about twice the starts, that form's energy then stayed within 0.05 eV at 11 of 16 sites, fell at two, by up to 0.7 eV (about half of r²SCAN's gap), and rose at three, by up to 0.5. In cells eight times as large, 20 forms with two electrons trapped beside one H were relaxed again too. Five of the nine whose filled level lay over r²SCAN's conduction edge or within 0.3 eV of it gave them to the band, but none of 11 deeper ones. With their electrons kept, their levels moved by 0.05 eV (root mean square; 3% of r²SCAN's gap).", "lab_check": "Nothing that this method gives for defects in this film has been checked against measurements. Against six measured amorphous oxides with Sn or Mg, HSE06's gaps were on average 31% too narrow, and HISS's and DD-PBE0's 12 and 15% off (root mean squares). What follows is of the same method in oxides of In, Ga and Zn alone. We found no measured thermodynamic level or formation energy of this defect in an amorphous film, so those and their trends with composition are unchecked. In crystalline ZnO, r²SCAN makes H on an O site a shallow donor, as is observed. Five of hydrogen's harmonic wavenumbers in crystalline ZnO and In₂O₃ were 5.3% from measured ones in r²SCAN (root mean square, with the stretches' anharmonicity taken out), which just misses our bar of 5%. This defect's two were 8% low and 5% high. HSE06's gap of amorphous InGaZnO₄ is 21% under measured ones, and DD-PBE0's and HISS's are 8 to 9% over.", "cell": {"atoms": "In20 Ga10 Sn10 Zn20 O85", "side_Å": 12.06, "film's_density_g/cm³": 6.36}, "site": "cell 2, site 86 (In2Ga), an O that was chosen at random, apart from its cell's others", "that_O_in_the_perfect_film": {"its_metals_(and_how_many_O_each_has)": "Ga at 1.83 Å (4 O), In at 2.03 Å (6 O), In at 2.10 Å (6 O)", "Bader_charge_e": -1.32, "electron's_potential_energy_over_the_mean_at_O_eV": -0.07, "atoms_within_3.5_Å_xyz": "O 0.00 0.00 0.00; Ga -1.31 -1.27 -0.19; In -0.36 1.57 1.23; In 1.36 -0.78 -1.39; O -0.49 -2.23 -1.50; O -0.99 -2.15 1.42; In 1.11 -1.57 2.02; O 1.31 0.55 2.47; O 2.41 -1.47 0.39; O -1.84 2.14 -0.41; O 0.14 0.23 -2.91; O 1.97 2.21 0.37; O -2.92 -0.62 0.12; In -1.05 2.02 -2.47; O -1.65 0.88 2.82; O 2.93 0.48 -1.85"}, "cell's_gap_eV": {"r²SCAN": 0.99, "HSE06": 2.07, "DD-PBE0": 2.85, "HISS": 2.99, "HSE06, relaxed": 2.17}, "calculated_static_permittivity_in_the_correction": 14.9, "charges": [{"charge": "+1", "starting_structures": "26, of which 1 went to another place or bonding", "hydrogen_is": "H on metal", "hydrogen": [{"nearest_O_Å": 2.659, "its_metals": "Ga at 1.70 Å (3 O), In at 1.97 Å (5 O), In at 2.25 Å (5 O)", "Bader_charge_e": -0.5}], "from_the_chosen_site_Å": 0.15, "film's_change": {"furthest_move": "O by 0.19 Å"}, "atoms_within_3.5_Å_xyz": "H 0.00 0.00 0.00; Ga -1.11 -1.27 -0.12; In -0.24 1.48 1.28; In 1.50 -0.88 -1.43; O -0.31 -2.22 -1.43; O -1.65 2.06 -0.35; O -0.81 -2.14 1.48; O 1.41 0.43 2.33; O 0.24 0.20 -2.79; O -2.74 -0.65 0.12; O 2.37 -1.54 0.38; O 2.01 2.12 0.35; In 1.27 -1.70 2.16; In -0.95 2.03 -2.47; O -1.52 0.83 2.87", "H's_wavenumbers_cm⁻¹": [1515, 1033, 721], "formation_energy_eV": {"r²SCAN": 3.24, "HSE06": 3.23, "DD-PBE0": 3.58, "HISS": 3.91, "HSE06, relaxed": 3.26}, "of_which_the_images'_correction_in_r²SCAN_eV": 0.11, "to_add_for_a_free_energy_eV": {"for its O, against 0.2 bar of O₂": {"100 °C": -0.4}, "for its H, against 0.05 bar of H₂": {"100 °C": 0.32, "250 °C": 0.44}, "note": "Those two gases can't be in equilibrium together. In H₂, water sets a far lower potential for O, which wasn't calculated."}}, {"charge": "0", "starting_structures": "4, of which 3 gave electrons to the conduction band", "hydrogen_is": "H on metal", "hydrogen": [{"nearest_O_Å": 2.502, "its_metals": "Ga at 1.61 Å (3 O), In at 2.40 Å (6 O)", "Bader_charge_e": -0.42}], "trapped_electrons": {"of_the_highest_filled_level": "In with 5 O has 21% (and gains 0.41 e), Ga with 3 O has 12% (and gains 0.41 e)", "closest_of_those_metals": "In–Ga at 3.11 Å, against 3.32 in the perfect film"}, "from_the_chosen_site_Å": 2.46, "film's_change": {"furthest_move": "Zn by 0.58 Å", "move_over_0.5_Å": "1 Zn and 1 O", "bonds_made": "1 Zn–O"}, "trapped_electrons'_Kohn–Sham_level_eV": {"r²SCAN": -0.28, "HSE06": -0.82, "DD-PBE0": -1.55, "HISS": -1.44, "HSE06, relaxed": -0.83}, "formation_energy_eV": {"r²SCAN": 5.12, "HSE06": 5.04, "DD-PBE0": 5.07, "HISS": 5.59, "HSE06, relaxed": 5.03}}, {"charge": "−1", "starting_structures": "73, of which 47 gave electrons to the conduction band, 4 trapped their charge elsewhere in the film and 2 went to another place or bonding", "hydrogen_is": "H on metal", "hydrogen": [{"nearest_O_Å": 2.476, "its_metals": "Ga at 1.65 Å (3 O)", "Bader_charge_e": -0.48}], "trapped_electrons": {"of_the_highest_filled_level": "In with 5 O has 19% (and gains 0.68 e), Ga with 3 O has 12% (and gains 0.57 e)", "closest_of_those_metals": "In–Ga at 2.78 Å, against 3.32 in the perfect film"}, "from_the_chosen_site_Å": 2.64, "film's_change": {"furthest_move": "O by 0.55 Å", "move_over_0.5_Å": "1 O and 1 Zn", "bonds_made": "1 Zn–O"}, "atoms_within_3.5_Å_xyz": "H 0.00 0.00 0.00; Ga 0.74 -0.70 1.29; O -0.88 -0.44 2.27; In 1.00 2.14 -0.86; In -1.67 1.39 1.39; O 1.65 -1.98 0.19; O -0.89 1.71 -1.75; O -0.35 -1.50 -2.11; O 0.20 2.36 1.15; O 2.28 0.39 -1.29; Zn -2.24 -0.57 -1.40; Zn 1.51 -1.42 -1.76; O -2.93 -0.03 0.49; Zn -2.16 -1.69 1.38; O -2.35 -2.41 -0.54; In 3.41 -0.62 0.28", "H's_wavenumbers_cm⁻¹": [1566, 899, 663], "trapped_electrons'_Kohn–Sham_level_eV": {"r²SCAN": -0.24, "HSE06": -0.83, "DD-PBE0": -1.56, "HISS": -1.43, "HSE06, relaxed": -0.91}, "formation_energy_eV": {"r²SCAN": 5.22, "HSE06": 4.87, "DD-PBE0": 4.56, "HISS": 5.0, "HSE06, relaxed": 4.81}, "of_which_the_images'_correction_in_r²SCAN_eV": 0.1, "to_add_for_a_free_energy_eV": {"for its O, against 0.2 bar of O₂": {"100 °C": -0.4}, "for its H, against 0.05 bar of H₂": {"100 °C": 0.31}, "note": "Those two gases can't be in equilibrium together. In H₂, water sets a far lower potential for O, which wasn't calculated."}}], "level_(+1/−1)_from_the_conduction_edge_eV": {"r²SCAN": 0.99, "HSE06": 0.82, "DD-PBE0": 0.49, "HISS": 0.55, "HSE06, relaxed": 0.77}, "stable_charge_at_the_conduction_edge,_before_any_hop": {"r²SCAN": "+1", "HSE06": "+1", "DD-PBE0": "+1", "HISS": "+1", "HSE06, relaxed": "+1"}, "those_methods_agree_on_it": true, "formation_energy_of_this_site's_vacancy_with_no_H,_before_any_settling_elsewhere,_by_charge_eV": {"+2": {"r²SCAN": 4.34, "HSE06": 4.54, "DD-PBE0": 5.26, "HISS": 5.81, "HSE06, relaxed": 4.59}, "0": {"r²SCAN": 3.47, "HSE06": 3.2, "DD-PBE0": 3.23, "HISS": 3.62, "HSE06, relaxed": 3.19}}, "energy_of_filling_it_from_H₂,_for_each_H,_with_electrons_at_the_conduction_edge_eV": {"from charge 0 to +1": {"r²SCAN": -0.22, "HSE06": 0.03, "DD-PBE0": 0.35, "HISS": 0.29, "HSE06, relaxed": 0.07}, "from charge +2 to +1": {"r²SCAN": -1.1, "HSE06": -1.32, "DD-PBE0": -1.67, "HISS": -1.9, "HSE06, relaxed": -1.33}}, "notes": ["At charge 0, in r²SCAN, the highest filled level lies over the conduction edge or within 0.6 eV of it, so in a larger cell the band may take its electrons.", "At charge 0, the program warns of unconfirmed_state in HSE06, DD-PBE0, HISS and relaxed HSE06.", "At charge −1, in r²SCAN, the highest filled level lies over the conduction edge or within 0.3 eV of it, so in a larger cell the band may take its electrons."], "note_on_the_runs": "A run of rough relaxations has up to four, with the time of all and the steps of the longest.", "run_times": ["rough r²SCAN relaxations of a search, in our DFT code, 35 runs (145 atoms): 54 to 1,493 s each on 4 vCPUs (AMD EPYC, AMD EPYC 9755, Intel Xeon).", "relaxations with a learned potential, and not DFT, 2 runs (145 atoms): 6 to 7 s each on one shared H100.", "r²SCAN relaxation and single point, in our DFT code, 4 runs (145 atoms): 243 to 682 s each on 8 vCPUs (AMD EPYC 9755, Intel Xeon).", "single points in HSE06, DD-PBE0, HISS, with the search for lower states, in our DFT code, 4 runs (145 atoms): 38 to 151 s each on one H100.", "HSE06 relaxation and single point, in our DFT code, 4 runs (145 atoms): 22 to 64 s each on one H100.", "r²SCAN force constants by finite differences, in our DFT code, 3 runs (145 atoms): 172 to 326 s each on 8 vCPUs (AMD EPYC 9755, Intel Xeon).", "the molecule O₂ in each method, in our DFT code (2 atoms): 82 s on one H200.", "the molecule H₂ in each method, in our DFT code (2 atoms): 61 s on one H200.", "single points in r²SCAN, HSE06, DD-PBE0, HISS, with the search for lower states, in our DFT code (145 atoms): 93 s on one H100.", "single points in HSE06, with the search for lower states, in our DFT code (145 atoms): 31 s on one H100."]}